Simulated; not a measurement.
{"fragment": "SiCl2N(C(CH3)(NCH(CH3)2))(CH(CH3)2)", "formula": "SiC8H17N2Cl2", "face": "CoSi₂(110)", "about": "Part of a network of reactions for the thermal atomic layer deposition of CoSi2 on itself. The slab was cut from the crystal at rev-vdW-DF2's lattice (a = 5.349 Å), and is 7.6 Å thick, with its lowest 60% of atoms held and Co and Si outermost. In rev-vdW-DF2 its surface energy is 16% above that of the lowest face that was tried, (111), at chemical potentials midway between those of the film's equilibria with its two neighbouring solids. In rev-vdW-DF2's tests of this slab with Cl, CO and an adatom, a finer k-mesh than the energies' moved an energy of adsorption by up to 0.03 eV (1.8%), a wider cell (where the site was the same) by 0.02 eV (1.3%), and more held layers by 0.03 eV (1.8%), where the percentages are of those energies' mean size.", "method": "Plane-wave PAW DFT. rev-vdW-DF2 made the structures and vibrations, from starts that learned potentials proposed, and r²SCAN+rVV10, optB88-vdW and RPBE are single points on those structures. optB88-vdW is close kin to rev-vdW-DF2, so their agreement shows little, and RPBE has no dispersion, so it binds large fragments too weakly. A star marks what is adsorbed. Each fragment is alone in its cell on a clean face, where a film that grows is crowded and rough. Energies are electronic, with no zero-point energy unless they say so. The slab is Co40Si80, with its lowest 72 atoms held, in a cell of 1.62 nm² by 27.5 Å, with a dipole correction. Its k-mesh is 2×2 shifted for structures and 2×2 shifted for energies, which are extrapolated from a Gaussian smearing of 0.2 eV. Each energy had a search for lower electronic states. rev-vdW-DF2's also tested for a magnet, and the other methods have spin only where it found one. Free molecules and solids were relaxed in rev-vdW-DF2 too, in cells and meshes of their own, and each method has one cutoff for them and the slab. Atoms count as bonded within 1.22 times the sum of their covalent radii plus 0.1 Å, and hollows of different stacking aren't told apart. Wavenumbers are with the slab held still, so by the reduced mass the stretch of a bond to one of its atoms is too low, by up to about half where that atom is much the lighter.", "search": "The learned potential PET-MAD relaxed 112 starts, which were made by docking it at random sites. It then tried 96 changes to the lowest. Another learned potential relaxed 144 more starts. DFT relaxed 4 of the proposed structures.", "known_errors": ["Against 9 binding energies of H, O and small molecules on Ru, Rh and Ir, derived from measurements, the mean absolute error was 0.33 eV (29% of the mean size) in rev-vdW-DF2, 0.49 (43%) in r²SCAN+rVV10, 0.33 (29%) in optB88-vdW and 0.29 (25%) in RPBE. In rev-vdW-DF2, all of them were too strong. RPBE's error is mostly that of NH₃ and two alkanes, which it binds too weakly or not at all. In rev-vdW-DF2, 7 differences between them of over 0.2 eV (0.61 on average) were 25% off, and 100% had the right sign. So rev-vdW-DF2 missed our pass mark (0.2 eV and 25%, with differences under 50% off and 85% right in sign). Trends between faces are barely tested. No measured case had a halogen, a precursor or a large ligand, or was on Mo or a compound.", "A random 75 early fragments were searched again, about three times as hard and from another seed. In rev-vdW-DF2 that found a state over 0.1 eV lower (3% of a mean formation energy) in 6 of them, by at most 0.8 eV. The larger ones among them had had about 50 to 65 starts on PET-MAD, where later ones have 112."], "first_starts_that_became_something_else_on_PET-MAD": {"SiClN(C(CH3)(NCH(CH3)2))(CH(CH3)2)* + Cl*": 14, "[CH3][CH]([CH3])[N]1[C]2([CH3])[N]([CH]([CH3])[CH3])[Si]12[Cl]* + Cl*": 10, "[CH3][CH]([CH3])[N]1[C]2([CH3])[N]([CH]([CH3])[CH3])[Si]12([Cl])[Cl]*": 4, "CH3CH(CH3)NCCH3* + SiCl2NCH(CH3)2*": 3, "others": 2}, "formation_energy_eV": {"reaction": "8 CH4(g) + 2 NH3(g) + SiH4(g) + 2 HCl(g) → SiCl2N(C(CH3)(NCH(CH3)2))(CH(CH3)2)* + 13.5 H2(g)", "rev-vdW-DF2": 3.05, "r²SCAN+rVV10": 3.55, "optB88-vdW": 2.85, "RPBE": 7.55, "range": "4.70 eV, 111% of their mean size (0.70 eV without RPBE)", "signs": "agree"}, "in_rev-vdW-DF2": {"bonded": "N to 1 Co and 1 Si; Si to 1 Co", "bonds_to_the_slab_Å": {"N6–Si(s)": [1.92], "N6–Co(s)": [2.13], "Si28–Co(s)": [2.18]}, "own_bonds_Å": {"C1–C5": 1.51, "C5–N6": 1.42, "N6–C7": 1.53, "C7–C9": 1.53, "C7–C13": 1.52, "C5–N17": 1.33, "N17–C18": 1.51, "C18–C20": 1.53, "C18–C24": 1.53, "N17–Si28": 1.9, "Si28–Cl29": 2.13, "Si28–Cl30": 2.11}, "bader_charge_e": -0.38, "bader_charges_e": {"C1": 0.02, "C5": 0.9, "N6": -1.28, "C7": 0.27, "C9": 0.01, "C13": 0.01, "N17": -1.34, "C18": 0.29, "C20": 0.02, "C24": 0.03, "Si28": 1.94, "Cl29": -0.73, "Cl30": -0.75}, "work_function_eV": {"clean": 5.1, "with_it": 4.12}, "d_band_centre_of_the_bonded_atoms_when_clean_eV": -1.15, "largest_move_of_a_slab_atom_Å": 0.23, "wavenumbers_cm-1": "28 50 60 77 90 106 121 127 136 148 158 181 189 198 200 226 237 256 263 283 294 334 343 365 382 399 406 430 435 458 477 520 555 588 696 766 796 860 882 902 912 919 939 944 992 999 1086 1101 1111 1123 1138 1152 1212 1285 1305 1344 1346 1352 1358 1359 1371 1375 1402 1414 1423 1426 1430 1438 1443 1450 1456 1464 1486 2884 2932 2939 2950 2952 2972 2992 3003 3004 3012 3014 3019 3022 3026 3048 3049 3078", "poses_and_their_eV_above_it_on_the_structures_mesh": [["N to 1 Co and 1 Si; Si to 1 Co", 0.0], ["N to 1 Co and 1 Si; Si to 1 Co", 0.04], ["N to 1 Co; Si to 1 Co and 1 Si", 0.1]], "structure_Å": "C1 0.00 0.00 3.25; H2 0.37 0.79 2.59; H3 -0.20 0.43 4.25; H4 0.80 -0.74 3.36; C5 -1.24 -0.63 2.66; N6 -1.91 0.12 1.67; C7 -2.53 1.42 2.18; H8 -2.89 1.89 1.25; C9 -1.63 2.44 2.88; H10 -0.67 2.62 2.36; H11 -1.43 2.17 3.92; H12 -2.17 3.40 2.88; C13 -3.74 1.14 3.06; H14 -4.21 2.10 3.34; H15 -4.50 0.53 2.55; H16 -3.45 0.62 3.99; N17 -1.68 -1.80 3.11; C18 -1.01 -2.52 4.25; H19 -1.77 -3.25 4.54; C20 0.20 -3.33 3.78; H21 0.56 -3.95 4.62; H22 1.04 -2.71 3.45; H23 -0.07 -4.00 2.95; C24 -0.77 -1.70 5.52; H25 0.19 -1.18 5.54; H26 -0.77 -2.41 6.37; H27 -1.58 -0.98 5.69; Si28 -3.02 -2.79 2.19; Cl29 -2.98 -4.68 3.18; Cl30 -4.76 -2.04 3.12; Co(s) -0.48 0.23 0.10; Si(s) -2.63 -0.67 0.08; Co(s) -2.71 -2.89 0.04"}, "run_times": ["a search for a fragment's poses with the learned potential PET-MAD (150 atoms): 4,648 s on 16 vCPUs (Intel Xeon).", "relaxations with a learned potential, and not DFT (150 atoms): 29 s on one shared H100.", "rev-vdW-DF2 relaxation of a slab, 5 runs (120 to 150 atoms): 55 to 754 s each on 16 vCPUs (AMD EPYC, Intel Xeon).", "rev-vdW-DF2 single point on a slab, with a search for lower electronic states, 3 runs (120 to 150 atoms): 70 to 526 s each on 16 vCPUs (AMD EPYC, Intel Xeon).", "r²SCAN+rVV10 single point on a slab, with a search for lower electronic states, 2 runs (120 to 150 atoms): 239 to 289 s each on 16 vCPUs (AMD EPYC).", "optB88-vdW single point on a slab, with a search for lower electronic states, 2 runs (120 to 150 atoms): 33 to 80 s each on 16 vCPUs (AMD EPYC).", "RPBE single point on a slab, with a search for lower electronic states, 2 runs (120 to 150 atoms): 34 to 49 s each on 16 vCPUs (AMD EPYC).", "rev-vdW-DF2 force constants of an adsorbate by finite differences in the DFT code, 5 runs (150 atoms): 857 to 2,410 s each on 16 vCPUs (AMD EPYC, Intel Xeon)."]}